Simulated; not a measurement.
{"step": "cyclo[CCHCH2CHCHCHCHCH]* + O* → cyclo[CCCH2CHCHCHCHCH]* + OH*", "face": "Rh(100)", "about": "Part of a network of reactions for the thermal atomic layer deposition of Rh on itself. The slab was cut from the crystal at rev-vdW-DF2's lattice (a = 3.811 Å), and is 7.6 Å thick, with its lowest 60% of atoms held. In rev-vdW-DF2 its surface energy is 14% above that of the lowest face that was tried, (111). In rev-vdW-DF2's tests of this slab with Cl, CO and an adatom, a finer k-mesh than the energies' moved an energy of adsorption by up to 0.01 eV (0.6%), a wider cell (where the site was the same) by 0.007 eV (0.4%), and more held layers by 0.02 eV (1.1%), where the percentages are of those energies' mean size.", "method": "Plane-wave PAW DFT in our DFT code. rev-vdW-DF2 made the structures and vibrations, from starts that learned potentials proposed, and r²SCAN+rVV10, optB88-vdW and RPBE are single points on those structures. optB88-vdW is close kin to rev-vdW-DF2, so their agreement shows little, and RPBE has no dispersion, so it binds large fragments too weakly. A star marks what is adsorbed. Each fragment is alone in its cell on a clean face, where a film that grows is crowded and rough. Energies are electronic, with no zero-point energy unless they say so. The slab is Rh80, with its lowest 48 atoms held, in a cell of 1.16 nm² by 25 Å, with a dipole correction. Its k-mesh is 2×2 shifted for structures and 3×3 for energies, which are extrapolated from a Gaussian smearing of 0.2 eV. Each energy had a search for lower electronic states. rev-vdW-DF2's also tested for a magnet, and the other methods have spin only where it found one. Wavenumbers are with the slab held still, so by the reduced mass the stretch of a bond to one of its atoms is too low, by up to about half where that atom is much the lighter. Reactants and products are each at their lowest found, and apart, from runs that aren't among those timed here. Atoms count as bonded within 1.22 times the sum of their covalent radii plus 0.1 Å, and hollows of different stacking aren't told apart.", "search": "The learned potential PET-MAD began 18 scans and 40 guesses with the bonds half made, and refined the lowest, which it also tried at 24 other places. Another learned potential climbed from 32 copies of the lowest tops. DFT tried 3 of the lowest paths, and a lower one may exist. Moves between sites and conformers are taken to be faster than the step. One calculator jumped between all these structures, which is the likely cause of any warning on its trajectory's energy.", "known_errors": ["Against 15 barriers of small molecules on Ru, Rh, Ir and NiAl, derived from measurements (three are those of functionals that match molecular beams, one of them RPBE), the mean absolute error was 0.41 eV (46% of the mean size) in rev-vdW-DF2, 0.50 (55%) in r²SCAN+rVV10, 0.35 (39%) in optB88-vdW and 0.16 (18%) in RPBE. On average rev-vdW-DF2 put the 7 from the gas 0.56 eV (77%) too low, the 5 splittings on the surface 0.29 eV (31%) too low and the 3 recombinations 0.28 eV (22%) too high. In rev-vdW-DF2, 29 differences between them of over 0.2 eV (0.87 on average) were 58% off, and 86% had the right sign. So rev-vdW-DF2 missed our pass mark (0.2 eV and 25%, with differences under 50% off and 85% right in sign). RPBE met it. Trends between faces are barely tested. No measured case had a halogen, a precursor or a large ligand, or was on Mo or a silicide.", "A random 162 steps were searched again on PET-MAD alone, about three times as hard and from another seed. In rev-vdW-DF2 its top was over 0.1 eV lower (about 14% of a typical barrier) in 24, and that much higher in 11. Only 10 of the lower ones were converged saddles that lead to the products, and those were at most 0.5 eV lower.", "As a test of the program alone, VASP made r²SCAN+rVV10 single points on the same structures for 1099 steps of smaller fragments without spin. Its barriers differed from our DFT code's by a mean 0.004 eV (0.6% of their mean size), and by at most 0.03."], "outcome": "The top is a saddle that was converged on DFT's forces, with a negative curvature along its mode. DFT relaxations from its two sides gave the structures before and after it. Those could stop at 0.05 eV/Å, so either may be a shelf and no true minimum.", "top_above_the_reactants_eV": {"rev-vdW-DF2": 1.11, "r²SCAN+rVV10": 1.23, "optB88-vdW": 1.13, "RPBE": 1.08, "range": "0.15 eV, 13% of their mean size (0.12 eV without RPBE)"}, "reaction_energy_eV": {"rev-vdW-DF2": -0.18, "r²SCAN+rVV10": -0.16, "optB88-vdW": -0.15, "RPBE": -0.21, "range": "0.06 eV, 34% of their mean size (0.03 eV without RPBE)", "signs": "agree"}, "rates": {"about": "By transition-state theory, at kT/h over the highest in free energy of the top and the two sides, with no tunnelling, diffusion or count of equivalent paths. Where two fragments meet, a constant is per site, and is to be multiplied by both coverages. The adsorbate's atoms vibrate harmonically on a rigid slab, with imaginary modes and those under 50 cm⁻¹ raised to that, which understates the entropy of what is loosely bound.", "°C": [200, 300, 400], "forward": {"rev-vdW-DF2_zero_point_change_to_the_top_eV": -0.1, "rev-vdW-DF2_prefactor_over_the_top_at_300_°C_per_s": "2.4e+12", "log10_rate_constant_per_s": {"rev-vdW-DF2": [1.6, 3.5, 4.8], "r²SCAN+rVV10": [0.3, 2.4, 3.9], "optB88-vdW": [1.4, 3.3, 4.7], "RPBE": [1.9, 3.7, 5.0], "range": [1.6, 1.3, 1.1], "range_without_RPBE": [1.3, 1.1, 0.9]}}, "backward": {"rev-vdW-DF2_zero_point_change_to_the_top_eV": -0.1, "rev-vdW-DF2_prefactor_over_the_top_at_300_°C_per_s": "3.0e+12", "log10_rate_constant_per_s": {"rev-vdW-DF2": [-0.1, 2.1, 3.6], "r²SCAN+rVV10": [-1.3, 1.1, 2.8], "optB88-vdW": [-0.1, 2.1, 3.7], "RPBE": [-0.2, 2.1, 3.6], "range": [1.2, 1.0, 0.9], "range_without_RPBE": [1.2, 1.0, 0.9]}}}, "in_rev-vdW-DF2": {"apart": {"cyclo[CCHCH2CHCHCHCHCH]*": "C to 2 Rh; C to 1 Rh (×6)", "O*": "O to 4 Rh", "cyclo[CCCH2CHCHCHCHCH]*": "C to 2 Rh (×2); C to 1 Rh (×5)", "OH*": "O to 2 Rh"}, "along_the_path": {"before": {"eV_against_the_top_on_the_structures_mesh": -1.18, "parting_C15–H16_Å": 1.1, "forming_H16–O17_Å": 3.5, "bonded": "C to 2 Rh (×2); C to 1 Rh (×5); O to 3 Rh"}, "top": {"eV_against_the_top_on_the_structures_mesh": 0.0, "parting_C15–H16_Å": 1.43, "forming_H16–O17_Å": 1.2, "bonded": "C to 2 Rh (×2); C to 1 Rh (×5); O to 2 Rh"}, "after": {"eV_against_the_top_on_the_structures_mesh": -0.4, "parting_C15–H16_Å": 2.48, "forming_H16–O17_Å": 0.98, "bonded": "C to 2 Rh (×2); C to 1 Rh (×5); O to 2 Rh"}}, "at_the_top": {"bonds_to_the_slab_Å": {"C1–Rh(s)": [2.1, 2.12], "C2–Rh(s)": [2.18], "C4–Rh(s)": [2.15], "C6–Rh(s)": [2.23], "C8–Rh(s)": [2.4, 2.52], "C10–Rh(s)": [2.16], "C15–Rh(s)": [2.05], "O17–Rh(s)": [1.95, 2.04]}, "own_bonds_Å": {"C1–C2": 1.45, "C2–C4": 1.45, "C4–C6": 1.46, "C6–C8": 1.45, "C8–C10": 1.44, "C10–C12": 1.53, "C1–C15": 1.41, "C12–C15": 1.51, "H16–O17": 1.2}, "bader_charge_e": -0.95, "bader_charges_e": {"C1": -0.19, "C2": -0.08, "C4": -0.08, "C6": -0.08, "C8": -0.09, "C10": -0.07, "C12": 0.07, "C15": -0.25, "O17": -0.83}, "work_function_eV": {"clean": 5.37, "with_it": 4.57}, "d_band_centre_of_the_bonded_atoms_when_clean_eV": -1.69, "largest_move_of_a_slab_atom_Å": 0.35, "wavenumbers_cm-1": "1447i 76 136 170 209 257 277 319 339 351 383 391 429 456 506 533 573 664 667 701 748 782 789 813 829 853 897 925 959 1046 1059 1088 1165 1215 1248 1273 1315 1348 1379 1383 1397 1401 1423 1429 2868 2957 2965 2991 2996 3016 3031", "structure_Å": "C1 0.00 0.00 1.59; C2 0.21 -1.38 1.98; H3 -0.68 -1.93 2.33; C4 1.45 -2.09 2.20; H5 1.28 -3.09 2.61; C6 2.88 -1.79 2.15; H7 3.46 -2.64 2.55; C8 3.66 -0.57 2.15; H9 4.72 -0.76 2.37; C10 3.28 0.81 2.25; H11 4.11 1.44 2.60; C12 1.94 1.28 2.83; H13 2.06 2.34 3.09; H14 1.75 0.73 3.77; C15 0.74 1.15 1.93; H16 -0.39 2.02 1.92; O17 -1.53 2.17 1.56; Rh(s) -1.58 0.55 0.32; Rh(s) 1.10 0.76 -0.05; Rh(s) 1.03 -2.09 0.09; Rh(s) 3.73 -2.02 0.10; Rh(s) 3.72 0.74 0.14; Rh(s) -1.64 3.42 0.08"}}, "run_times": ["a search for a fragment's poses with the learned potential PET-MAD (96 atoms): 1,245 s on 16 vCPUs (Intel Xeon).", "a search for a step's saddles with the learned potential PET-MAD (97 atoms): 1,847 s on 16 vCPUs (Intel Xeon).", "rev-vdW-DF2 search for a saddle and its ends in our DFT code, with the learned potential PET-MAD choosing the steps (97 atoms): 1,315 s on 16 vCPUs (AMD EPYC).", "rev-vdW-DF2 relaxation of a slab in our DFT code (80 atoms): 67 s on 16 vCPUs (Intel Xeon).", "rev-vdW-DF2 single point on a slab in our DFT code, with a search for lower electronic states, 3 runs (80 to 97 atoms): 36 to 606 s each on 16 vCPUs (AMD EPYC).", "r²SCAN+rVV10 single point on a slab in our DFT code, with a search for lower electronic states, 2 runs (80 to 97 atoms): 157 to 321 s each on 16 vCPUs (AMD EPYC, Intel Xeon).", "optB88-vdW single point on a slab in our DFT code, with a search for lower electronic states, 2 runs (80 to 97 atoms): 129 to 148 s each on 16 vCPUs (Intel Xeon).", "RPBE single point on a slab in our DFT code, with a search for lower electronic states, 2 runs (80 to 97 atoms): 153 to 188 s each on 16 vCPUs (Intel Xeon).", "searches for saddles and their ends with a learned potential, and not DFT (97 atoms): 6 s on one shared H100.", "rev-vdW-DF2 force constants of an adsorbate by finite differences in our DFT code, 3 runs (97 atoms): 936 to 6,295 s each on 16 vCPUs (Intel Xeon)."]}